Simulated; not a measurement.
{"formula": "LuPt3", "space_group": "Pm-3m", "property": "relaxed structure and ground state", "method": {"name": "BLYP", "program": "dft", "in_general": "The crystal is relaxed with density functional theory in a plane-wave PAW code, using BLYP, a GGA functional, with spin. DFT starts from a learned potential's guess (PET-MAD or PET-OMat) where that lies near the starting structure, and from the starting structure too where the guess goes far. A few collinear magnetic orders are tried wherever a moment survives, and the relaxation keeps the starting symmetry unless such an order lowers it. All this is at 0 K, for perfectly ordered crystals, without zero-point energy, spin–orbit coupling, a Hubbard U or long-range dispersion forces."}, "structure": {"cell": {"a": 4.164}, "sites": [["Lu", "1a", 0, 0, 0], ["Pt", "3c", 0, 0.5, 0.5]], "relaxed_in": "BLYP", "starting_structure": "a measured one from the Crystallography Open Database", "before_relaxation": {"space_group": "Pm-3m", "cell": {"a": 4.027}, "sites": [["Lu", "1a", 0, 0, 0], ["Pt", "3c", 0, 0.5, 0.5]]}}, "values": {"volume_Å3_per_atom": 18.05, "density_g_per_cm3": 17.48, "formation_energy_eV_per_atom": -1.085, "band_gap_eV": 0.0, "magnetic_order": "none"}, "measured": ["Measured at an unlisted temperature: a = 4.027 Å (Erdmann and Keller, Journal of Solid State Chemistry 7, 40, 1973; COD 1523563). The relaxed volume is 10.6% larger."], "notes_on_the_results": {"notes": ["Relaxed LuPt₃: space group Pm-3m, 4 atoms in the primitive cell, 18.05 Å³ per atom, 17.48 g/cm³", "Neighbours: Lu has 12 Pt at 2.94 Å [cuboctahedron]. Pt has 4 Lu at 2.94 Å and 8 Pt at 2.94 Å [cuboctahedron].", "Formation energy: −1.085 eV per atom, from hcp Lu (space group P6_3/mmc) and fcc Pt (space group Fm-3m).", "Magnetism: no moments. No lower state came from starting with parallel spins.", "Band gap (BLYP): none, so it is a metal. The density of states at the Fermi level, averaged over about 0.1 eV, is 0.84 per eV per atom."]}, "run_times": {"this_calculation": ["BLYP single point, 4 runs (4 atoms): from 3 s (128 k-points, spin-polarised) to 5 s (500 k-points, spin-polarised, light settings) on 4 vCPUs, summing to 16 s.", "BLYP relaxation, 2 runs (4 atoms): 4 s (9×9×9 k-mesh, 6 steps) and 8 s (2,916 k-points, 5 steps) on 4 vCPUs (AMD EPYC).", "BLYP single point with band energies (4 atoms, 686 k-points, bands at 118 k-points): 7 s on 4 vCPUs (Intel Xeon).", "Together these used 2.3 vCPU-minutes."]}}